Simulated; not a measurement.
{"formula": "ScMn2Co9", "space_group": "R-3m", "property": "relaxed structure and formation energy", "method": {"name": "r²SCAN", "program": "dft", "known_error": "On magnetic metals in our tests, it missed measured formation enthalpies by 0.08 eV per atom and volumes by 2% on average. Its competing phases and elements may have used any of our builds. Put on one zero, their energies agreed within 0.13 meV per atom in nine of ten, but about one magnetic run in fifty ended in another state."}, "notes": ["A learned potential took the relaxation's first steps, and DFT finished it. No distortion of lower symmetry was looked for, except any that an order of spins or orbitals brings, so the crystal may be unstable against one.", "The hull is built from a list of measured and predicted phases of these elements, in the same method. Most of those were relaxed by a learned potential and then loosely by DFT, which in a few left the potential's cell as it was.", "In our tests the cohesive energies of 22 transition metals missed by 0.4 eV per atom on average, and a compound carries its elements' errors in proportion.", "The states at the Fermi level are averaged over about 0.1 eV.", "A label such as Co1 counts that element's sites, in the structure's order.", "The formation energy is relative to hcp Sc (ferromagnetic in r²SCAN, unlike the real metal; the moments lower that metal by about 40 meV per Sc atom), antiferromagnetic δ-Mn (lower in r²SCAN than its usual form) and ferromagnetic fcc Co (lower in r²SCAN than its usual form).", "Our list of phases has no other structure of this formula, so none was compared.", "r²SCAN puts the magnetic metals Cr, Fe and Co too low in energy beside many of their compounds, so one that has been made can seem unstable, most of all where that element is among its competing phases. In our tests, the formation energies of CoSb, Co₂P, Zr₂Co, HfCo₂, FeGe, FeSi and Cr₃Si lay about 0.1 to 0.2 eV per atom above measured ones, but those of Pt's alloys with Cr or Fe (CrPt₃, FePt, FePt₃ and Fe₃Pt) lay about as far below.", "r²SCAN can give a metal moments that are too large, or that the real one lacks, and can choose the wrong order."], "values": {"formation_energy_eV_per_atom": -0.099, "energy_above_hull_meV_per_atom": 57, "cohesive_energy_eV_per_atom": 4.52, "band_gap_eV": 0.0, "states_at_fermi_level_per_eV_per_atom": 0.84, "unenhanced_sommerfeld_coefficient_mJ_per_K2_per_mol_of_atoms": 1.98, "density_g_per_cm3": 7.55, "volume_Å3_per_atom": 12.55, "magnetic_order": "ferromagnetic", "kind_of_order_is_decided_in_this_method": true, "net_moment_μB_per_formula_unit": 22.93, "dimensions_of_bonding": 3, "is_polar": false, "nearest_neighbours_Å": {"Co–Co": 2.33, "Mn–Co": 2.71, "Sc–Co": 2.74}, "neighbours": {"Sc": "18 Co (6 at 2.74 and 12 at 3.09 Å) and 2 Mn at 3.39 Å", "Mn": "12 Co (3 at 2.71, 6 at 2.76 and 3 at 2.78 Å), 3 Mn at 2.90 Å and 1 Sc at 3.39 Å", "Co1": "6 Co at 2.34 Å and 6 Mn at 2.78 Å [icosahedron]", "Co2": "9 Co (3 at 2.40, 3 at 2.42 and 3 at 2.74 Å) and 3 Sc at 2.74 Å", "Co3": "7 Co at 2.33 to 2.42 Å, 3 Mn (1 at 2.71 and 2 at 2.76 Å) and 2 Sc at 3.09 Å [icosahedron]"}, "lowest_mixture_of_other_formulas": [{"formula": "ScMnCo4", "space_group": "F-43m", "share_of_atoms": 0.5, "formation_energy_eV_per_atom": -0.236, "structure_is_by_analogy": true}, {"formula": "MnCo2", "space_group": "Cmmm", "share_of_atoms": 0.25, "formation_energy_eV_per_atom": -0.151, "structure_is_from": "our own calculations"}, {"formula": "Co", "share_of_atoms": 0.25}], "energy_above_that_mixture_meV_per_atom": 57}, "structure": {"cell": {"a": 4.746, "c": 23.171}, "sites": [["Sc", "3a", 0, 0, 0], ["Mn", "6c", 0, 0, 0.1462], ["Co", "3b", 0, 0, 0.5], ["Co", "6c", 0, 0, 0.3346], ["Co", "18h", 0.1638, 0.8362, 0.2477]], "relaxed_in": "r²SCAN", "before_relaxation": {"source": "a calculated one from the Alexandria database", "space_group": "R-3m", "cell": {"a": 4.751, "c": 23.27}, "sites": [["Sc", "3a", 0, 0, 0], ["Mn", "6c", 0, 0, 0.1442], ["Co", "3b", 0, 0, 0.5], ["Co", "6c", 0, 0, 0.3357], ["Co", "18h", 0.1627, 0.8373, 0.2475]]}}, "run_times": {"relaxation_and_ground_state": ["The learned potential PET-OMat, first guess at the structure, which DFT may not use (12 atoms): 12 s on 4 vCPUs (Intel Xeon).", "r²SCAN single point, 2 runs (12 atoms, spin-polarised): 39 s (64 k-points) and 2.5 min (256 k-points, light settings) on 4 vCPUs (Intel Xeon).", "r²SCAN relaxation, 5 runs (spin-polarised): from 16 s (12 atoms, 784 k-points, 4 steps) to 38 s (12 atoms, 256 k-points, 6 steps) on 16 vCPUs, summing to 2.4 min.", "r²SCAN single point, 11 runs (12 atoms, 256 k-points, spin-polarised, light settings): 35 to 94 s each on 4 vCPUs (Intel Xeon), summing to 12 min.", "r²SCAN single point, 12 runs (spin-polarised): from 13 s to 82 s (both of those: 24 atoms, 128 k-points, light settings) on 16 vCPUs, summing to 6.9 min.", "r²SCAN single point with band energies (12 atoms, 784 k-points, bands at 154 k-points, spin-polarised): 48 s on 16 vCPUs (Intel Xeon).", "Together these used 3.7 vCPU-hours."]}}